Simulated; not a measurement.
{"formula": "K2Cu2MnBr6", "space_group": "C2/m", "property": "band gap", "method": {"name": "HSE06, without phonons or spin–orbit coupling", "program": "dft", "known_error": "In our tests on 44 magnetic insulators of 3d metals, HSE06 missed the measured gap, mostly an edge of absorption, by 0.7 eV on average, and was usually too wide."}, "notes": ["Whether the gap is direct is judged in the zone of the magnetic cell, which is twice as large as the crystal's primitive cell and folds its bands.", "Excitations within a partly filled d shell can absorb light far below this gap.", "The remaining notes are on the crystal's structure and ground state.", "r²SCAN binds monovalent Cu in halides too weakly against divalent Cu and the metal, by 0.3 to 0.5 eV for each Cu atom in our tests against measurement. So it makes the real CuCl, CuBr and CuI unstable, and halides with less Cu too stable.", "r²SCAN+U+rVV10 can choose the wrong magnetic order, or give one to a crystal that really has none."], "values": {"band_gap_eV": 3.03, "gap_type": "direct", "least_direct_gap_eV": 3.03, "sizes_of_the_largest_moments_within_atomic_spheres_μB": {"Mn": 4.55}}, "structure": {"cell": {"a": 13.151, "b": 7.478, "c": 7.472, "beta": 122.03}, "sites": [["K", "4i", 0.2403, 0, 0.712], ["Cu", "4i", 0.4466, 0, 0.296], ["Mn", "2a", 0, 0, 0], ["Br", "4i", 0.2375, 0, 0.1412], ["Br", "8j", 0.053, 0.2434, 0.2997]], "relaxed_in": "r²SCAN+U+rVV10 (U = 1.7 eV on Mn)", "starting_structure": "a calculated one from the Alexandria database"}, "ground_state": {"method": "r²SCAN+U+rVV10", "program": "dft", "energy_above_hull_meV_per_atom": 67, "band_gap_eV": 1.87, "magnetic_order": "antiferromagnetic"}, "run_times": {"this_property": ["HSE06 single point with band energies (22 atoms, 12 k-points, bands at 6 k-points, spin-polarised): 52 s on 32 vCPUs (Intel Xeon)."]}}